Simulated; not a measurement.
{"formula": "CuAu6In", "space_group": "Amm2", "property": "Mössbauer parameters", "of": {"nucleus": "197Au"}, "method": {"name": "r²SCAN", "program": "dft", "known_error": "Those of linear gold(I) were 11 to 38% too small, and those of square-planar gold(III) up to 1.9 mm/s off, most of all where the measured one is near zero."}, "notes": ["Spin–orbit coupling is left out, which can move the gradients at and beside Au and In. In our tests it moved some heavy elements' by next to nothing, and Bi's in Bi₂Se₃ by over half.", "Where the asymmetry is near 1, the signs and Vzz's axis say little."], "caution": "Some of these results are doubtful; see the notes after them.", "values": {"sites": {"Au1": {"isomer_shift_mm_per_s": null, "quadrupole_splitting_mm_per_s": 0.74, "Vzz_1e21_V_per_m2": 6.9, "asymmetry": 0.28, "Vzz_axis": "along a"}, "Au2": {"isomer_shift_mm_per_s": null, "quadrupole_splitting_mm_per_s": 0.18, "Vzz_1e21_V_per_m2": 1.53, "asymmetry": 0.88, "Vzz_axis": "along a"}, "Au3": {"isomer_shift_mm_per_s": null, "quadrupole_splitting_mm_per_s": -0.56, "Vzz_1e21_V_per_m2": -5.0, "asymmetry": 0.57, "Vzz_axis": "at 60° to its shortest bond (to Cu)"}, "Au4": {"isomer_shift_mm_per_s": null, "quadrupole_splitting_mm_per_s": 0.84, "Vzz_1e21_V_per_m2": 7.85, "asymmetry": 0.27, "Vzz_axis": "at 56° to its shortest bond (to Cu)"}}}, "structure": {"cell": {"a": 3.977, "b": 8.349, "c": 8.344}, "sites": [["Cu", "2a", 0, 0, 0], ["Au", "2a", 0, 0, 0.4831], ["Au", "2b", 0.5, 0, 0.2328], ["Au", "4d", 0, 0.2495, 0.7307], ["Au", "4e", 0.5, 0.2291, 0.978], ["In", "2b", 0.5, 0, 0.7295]], "relaxed_in": "r²SCAN", "starting_structure": "a calculated one from the Alexandria database"}, "ground_state": {"method": "r²SCAN", "program": "dft", "energy_above_hull_meV_per_atom": 25, "magnetic_order": "none"}, "notes_on_the_results": {"notes": ["The parameters are for atoms at rest. Velocities are for the γ ray of 77.3 keV. The splitting has the sign of eQVzz, for the ground level's tabulated quadrupole moment Q of +547 mb (Stone, IAEA, INDC(NDS)-0833, 2021). A site's number counts its element's sites in the structure's order.", "At Au1 the isomer shift comes out as −0.13 mm/s.", "At Au2 the isomer shift comes out as −0.20 mm/s.", "At Au2, a coarser mesh of k-points changes the quadrupole splitting by 0.02 mm/s.", "At Au3 the isomer shift comes out as +0.22 mm/s.", "At Au4 the isomer shift comes out as +0.20 mm/s.", "By Löwdin's projections in the DFT code, Au1's d orbitals hold 9.75 electrons, and dxy + dx²−y² − (dxz + dyz)/2 − dz² is +0.01, with z along the axis of Vzz; Au3's d orbitals hold 9.74 electrons, and dxy + dx²−y² − (dxz + dyz)/2 − dz² is −0.02, with z along the axis of Vzz; Au4's d orbitals hold 9.74 electrons, and dxy + dx²−y² − (dxz + dyz)/2 − dz² is +0.03, with z along the axis of Vzz. These counts move charge from anions to cations, so they compare only between sites with like neighbours, and to about 0.03 electron. A positive imbalance makes Vzz more positive, but uneven p orbitals, which aren't counted, often outweigh it.", "The isomer shift is against a source in Pt, from the density at the nucleus by a straight line that is fitted to the measured shifts of 12 sites. It misses those by nearly a fifth of their range, so the shift isn't given as a value."]}, "run_times": {"this_property": ["r²SCAN single point with electric field gradients (8 atoms, 2,744 k-points): 2.3 min on 4 vCPUs (Intel Xeon).", "r²SCAN single point with electric field gradients on a coarser k-mesh as a check (8 atoms, 1,440 k-points): 3.5 min on 4 vCPUs (Intel Xeon).", "r²SCAN single point (8 atoms, 576 k-points): 58 s on 4 vCPUs (AMD EPYC).", "Together these used 27 vCPU-minutes."]}}